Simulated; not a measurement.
{"formula": "Y4GeO8", "space_group": "Pnma", "property": "point defect", "of": {"defect": "Ce on Y's site", "site": ["Y", "4c", 0.0202, 0.25, 0.0251]}, "method": {"name": "r²SCAN supercell at one k-point, searched from several starting structures in PBEsol, corrected for its size, and set against HSE06's band edges", "program": "VASP 6.6.1, with our DFT code for the band edges and the permittivity, and pydefect 0.10.1 for the correction", "known_error": "Levels of a 4f shell weren't checked against measurement, but in r²SCAN Eu's lay 1.1 and 2.9 eV nearer the valence band, in two crystals, than an empirical model of spectra puts them; formation energies were 0.5 eV off for Schottky and Frenkel pairs, nearly all in halides, and a like calculation of neutral oxygen vacancies was 0.8 eV off."}, "notes": ["Where Ce has a partly filled d or f shell, its levels are less sure, since r²SCAN misplaces such a shell. Spin–orbit coupling is left out, though it is strong in the f shell of Ce.", "The remaining notes are on the crystal's structure and ground state.", "The gap in r²SCAN is typically 20 to 30% too narrow, by our tests."], "caution": "Some of these results are doubtful; see the notes after them.", "structure": {"cell": {"a": 18.201, "b": 7.098, "c": 5.438}, "sites": [["Y", "4c", 0.0202, 0.25, 0.0251], ["Y", "4c", 0.2157, 0.25, 0.0289], ["Y", "8d", 0.0975, 0.0067, 0.531], ["Ge", "4c", 0.3205, 0.25, 0.491], ["O", "4c", 0.1215, 0.25, 0.2767], ["O", "4c", 0.1214, 0.25, 0.7764], ["O", "4c", 0.3356, 0.25, 0.8132], ["O", "4c", 0.4016, 0.25, 0.3114], ["O", "8d", 0.0095, 0.5258, 0.2575], ["O", "8d", 0.2261, 0.5557, 0.8645]], "relaxed_in": "r²SCAN", "starting_structure": "a guess, made by putting other elements into another crystal's structure, and relaxing or resizing it with learned potentials"}, "values": {"host_band_gap_eV": 5.0, "stable_charges": null, "transition_levels": [{"charges": "+1/0", "above_valence_band_eV": 3.43, "below_conduction_band_eV": 1.58}, {"charges": "0/-1", "above_valence_band_eV": null, "below_conduction_band_eV": null}, {"charges": "-1/-3", "above_valence_band_eV": null, "below_conduction_band_eV": null}], "formation_energy_with_fermi_level_at_valence_band_top_eV": {"+1": -2.57, "0": 0.86, "-1": null, "-2": 8.82, "-3": 11.84}, "formation_energy_with_fermi_level_in_mid_gap_eV": -0.07, "growth_for_these_energies": {"favours_the_defect": "most", "chemical_potentials_from_elements_at_0_K_eV": {"Ce": -5.08, "Y": -5.12}, "in_equilibrium_with": ["elemental Ge", "solid CeO₂ from the Materials Project"]}, "unpaired_electrons": {"+1": 0, "0": 1, "-1": 0, "-3": 0}, "capture_of_a_carrier": {"charge_before": 0, "captures": "hole", "zero_phonon_line_eV": 3.43, "relaxation_energy_eV": 0.94, "mean_phonon_energy_meV": 65, "huang_rhys_factor": 14.4, "classical_barrier_to_nonradiative_capture_eV": 1.65, "emission_peak_if_radiative_eV": 2.49, "emission_width_at_300_K_eV": 0.63}}, "ground_state": {"method": "r²SCAN", "program": "our DFT code", "energy_above_hull_meV_per_atom": 0, "magnetic_order": "none"}, "notes_on_the_results": {"notes": ["Charges from +1 to −3 were calculated, in a supercell of 104 atoms whose images lie 8.9 Å apart. There, at one mean-value k-point, away from Γ, VASP relaxed 22 defect structures with PBEsol, and then, with r²SCAN, the best at each charge that the defect held. A relaxation stops, often at its first step in the second functional, once it is predicted to gain under 4 meV more in the first or 8 meV in the second, and that gain is counted. One that runs out of steps may have up to 50 meV left. The size correction (after Kumagai and Oba) uses a static permittivity of 11.3 to 15.3 by axis. Of three sites it is on the one that is lowest at a charge of +1, by 0.17 and 0.54 eV in PBEsol. Its other charges were started only there, and on another site its levels may differ.", "Aligned by the mean electrostatic potential, HSE06's valence-band top lies 0.72 eV below r²SCAN's, and its conduction-band bottom 0.29 eV above r²SCAN's, whose gap is 3.99 eV with the supercell's settings. Unless it is said below, a deep level stays put while those edges move, so its depth changes by that edge's shift.", "At a charge of +1, it has 7 O at 2.24 to 2.35 Å, where Y had 7 O at 2.28 to 2.34 Å. At a charge of 0, with one unpaired electron and 93% of the atoms' spin on one Ce, it has 7 O at 2.33 to 2.43 Å, where Y had 7 O at 2.28 to 2.34 Å. At a charge of −3, it has 7 O at 2.25 to 2.34 Å, where Y had 7 O at 2.28 to 2.34 Å.", "At a charge of −1 it or the atoms near it can rearrange, but the best such structure that was found misses being stable by 0.16 eV where it comes nearest: it has 7 O at 2.24 to 2.38 Å, where Y had 7 O at 2.28 to 2.34 Å.", "At a charge of 0 the defect can capture a hole from the valence-band top, which frees 3.43 eV. The atoms then move, by 1.4 amu^½ Å in mass-weighted distance, and give 0.94 eV to phonons, so the emission peaks at 2.49 eV. Of that relaxation, 0.24 eV is the correction for the cell's size, mostly for the ions' polarisation beyond it. The motion and its forces are only those within the cell. By the forces that set off that motion, the phonons' mean energy is 65 meV, and so the Huang–Rhys factor is 14. That makes the band 0.58 eV wide at half its height in the cold, and 0.63 eV at 300 K. The two states' parabolas cross 1.6 eV up, which is the classical barrier to capture without light. Any error in HSE06's gap passes into these energies. Stiff modes rule the phonons' mean energy, so the Huang–Rhys factor is a lower bound. This isn't the light of a transition within Ce's own d or f shells, which wasn't calculated. The hole is taken from its band's edge, though by this method it first traps itself in this crystal, by 0.85 eV, which would lower the zero-phonon line by as much. In our tests in GaN, this method's emission peaks were 0.15 to 0.9 eV too low.", "The closed shell at a charge of −1 came out unstable beside a stable open one, from whose structure it wasn't started. So a lower form or spin of it may have been missed, and its energy and levels aren't settled.", "These numbers aren't settled, and are only for information. The charges that came out stable are +1, 0 and −3. With the Fermi level at the valence-band top, the formation energy came out at 4.67 eV at a charge of −1. Counted from the valence-band top, the runs put the level (0/−3) at 3.66 eV.", "O₂ is taken as no richer than at 1000 K and 1 bar, and all else is at 0 K. With the Fermi level less than 2.57 eV above the valence-band top, or less than 1.06 eV below the conduction-band bottom, its energy is below zero, so it would form until it had pushed the Fermi level back.", "Only the nearest neighbours are listed, so longer bonds may be left out. HSE06 often makes so wide a gap too narrow, by a few tenths of an eV or, in the widest, by over 2 eV, so levels may lie further from one edge or both than is given, and one just inside the true gap may be missed. The edges' error also passes into the formation energies of charged states, and of those with a shallow or localised carrier."]}, "run_times": {"this_property": ["Our DFT code, r²SCAN single point (52 atoms, 16 k-points): 28 s on 4 vCPUs (Intel Xeon).", "Our DFT code, HSE06 single point with band energies (52 atoms, 12 k-points, bands at 1 k-point): 2.0 min on 32 vCPUs (AMD EPYC).", "Our DFT code, r²SCAN single point with band energies (52 atoms, 24 k-points, bands at 4 k-points): 14 s on 16 vCPUs (AMD EPYC).", "Our DFT code, r²SCAN DFPT Γ-point phonons, permittivity and Born charges with their ground state (52 atoms, 16 k-points, further k-points of its own for the field's response): 5.3 min on 16 vCPUs (Intel Xeon).", "pydefect, finite-size charge corrections, 25 runs: 2 to 6 s each on 4 vCPUs, summing to 69 s.", "Its runs, timed or not, include those on the perfect crystal, and any on an element, but not those behind its hull of competing phases."]}}